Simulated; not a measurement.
{"formula": "RbV2(PO4)3", "space_group": "C2", "property": "Bader charges", "method": {"name": "r²SCAN+U (U = 1 eV on V), with Bader's analysis of the density", "program": "our DFT code", "known_error": "In our tests on over 100 crystals, our DFT code's and VASP's mean charges of an element differed by 0.01 e in the median, and by about 0.3 e at most, in perchlorates, where our DFT code's match a calculation with all the electrons."}, "notes": ["Sites are numbered by element in the order of the structure's list, and are given only where an element's atoms differ by 0.05 e or more.", "A Bader charge is not an oxidation state: in a salt it's usually smaller, and in an alloy it also counts how the atoms share the space.", "Our own script averages the atoms' charges, and gives any maximum of the density on a bond between two like atoms of a non-metal or metalloid to those atoms.", "The remaining notes are on the crystal's structure and ground state.", "r²SCAN+U can choose the wrong magnetic order, or give one to a crystal that really has none.", "A U can give moments to a compound with one d electron that really has none, as it does the metal SrVO₃, and VO₂, whose ions really pair.", "With a U, an order of the d orbitals can distort a crystal far more than it really does."], "values": {"mean_charges_e": {"Rb": 0.9, "V": 2.36, "P": 3.9, "O": -1.44}, "charges_of_unlike_sites_e": {"O1": -1.39, "O2": -1.47, "O3": -1.42, "O4": -1.47, "O5": -1.43, "O6": -1.47, "O7": -1.41, "O8": -1.44, "O9": -1.48, "O10": -1.48, "O11": -1.41, "O12": -1.46}, "mean_basin_volumes_Å3": {"Rb": 24.5, "V": 6.8, "P": 2.7, "O": 15.2}}, "structure": {"cell": {"a": 14.269, "b": 8.288, "c": 9.157, "beta": 121.45}, "sites": [["Rb", "4c", 0.2449, 0, 0.2501], ["V", "4c", 0.0995, 0.492, 0.2953], ["V", "4c", 0.0986, 0.9896, 0.7954], ["P", "2a", 0, 0.772, 0], ["P", "2b", 0, 0.7127, 0.5], ["P", "4c", 0.1395, 0.353, 0.0002], ["P", "4c", 0.1397, 0.1318, 0.5022], ["O", "4c", 0.049, 0.4525, 0.847], ["O", "4c", 0.0593, 0.0284, 0.3514], ["O", "4c", 0.0609, 0.8798, 0.9378], ["O", "4c", 0.0651, 0.6093, 0.446], ["O", "4c", 0.0858, 0.8114, 0.6558], ["O", "4c", 0.0877, 0.6748, 0.1499], ["O", "4c", 0.1225, 0.1263, 0.6555], ["O", "4c", 0.1267, 0.3504, 0.1563], ["O", "4c", 0.1319, 0.1797, 0.9425], ["O", "4c", 0.1332, 0.308, 0.452], ["O", "4c", 0.2454, 0.5602, 0.4344], ["O", "4c", 0.2482, 0.4326, 0.0478]], "relaxed_in": "r²SCAN+U (U = 1 eV on V)", "starting_structure": "a guess, made by putting other elements into another crystal's structure, and relaxing or resizing it with learned potentials"}, "ground_state": {"method": "r²SCAN+U", "program": "our DFT code", "energy_above_hull_meV_per_atom": 7, "magnetic_order": "ferromagnetic"}, "notes_on_the_results": {"notes": ["The remaining notes are on the crystal's structure and ground state.", "The crystal's relaxation began in space group R-3c with 36 atoms in the primitive cell, and didn't keep that symmetry."]}, "run_times": {"this_property": ["Our DFT code, r²SCAN+U single point with Bader charges (36 atoms, 96 k-points, spin-polarised): 3.5 min on 16 vCPUs (Intel Xeon)."]}}